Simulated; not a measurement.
{"step": "Ru(C2H5)Cp(CO)2* → Ru(C2H5)Cp(CO)* + CO*", "covered_by": "CO*, 12 in the cell, or 7.5 a nm²", "abbreviations": {"Cp": "cyclopentadienyl, C5H5"}, "face": "Ru(0001)", "about": "Part of a network of reactions for the thermal atomic layer deposition of Ru on itself. The slab was cut from the crystal at rev-vdW-DF2's lattice (a = 2.711, c = 4.276 Å), and is 6.4 Å thick, with its lowest 50% of atoms held. In rev-vdW-DF2's tests of this slab with Cl, CO and an adatom, a finer k-mesh than the energies' moved an energy of adsorption by up to 0.01 eV (0.5%), a wider cell (where the site was the same) by 0.01 eV (0.6%), and more held layers by 0.07 eV (3.3%), where the percentages are of those energies' mean size.", "method": "Plane-wave PAW DFT in our DFT code. rev-vdW-DF2 made the structures and vibrations, from starts that learned potentials proposed, and r²SCAN+rVV10, optB88-vdW and RPBE are single points on those structures. optB88-vdW is close kin to rev-vdW-DF2, so their agreement shows little. RPBE has no dispersion, so it binds large fragments too weakly, to the slab and to each other. A star marks what is adsorbed. Energies are electronic, with no zero-point energy unless they say so. PET-MAD ran with D3 dispersion. The slab is Ru100, with its lowest 50 atoms held, in a cell of 1.59 nm² by 25 Å, with a dipole correction. Its k-mesh is 2×2 shifted for structures and 3×3 shifted for energies, which are extrapolated from a Gaussian smearing of 0.2 eV. Each energy had a search for lower electronic states. rev-vdW-DF2's also tested for a magnet, and the other methods have spin only where it found one. In a bond or a structure the slab's atoms are marked (s) and the layer's (l), and z is from the slab's highest atom under the layer alone. Atoms count as bonded within 1.22 times the sum of their covalent radii plus 0.1 Å, and hollows of different stacking aren't told apart. Wavenumbers are with the slab held still, so by the reduced mass the stretch of a bond to one of its atoms is too low, by up to about half where that atom is much the lighter. The layer is held still too, so the stretch of a heavy atom's bond to one of its light atoms can be several times too low. The layer's copies are spectators, and whatever the equation names is added to them. Every structure has that same count, which stay whole on the slab but are arranged anew, and its energy is taken against the layer alone, as its own search arranged it, which needn't be the lowest way. What is added can squeeze the spectators into the rest of a small cell, which can cost more than on a wide face at this coverage. Only a metal atom that is added, bare or in a complex, may bond to spectators, and not if one of its ligands is their like. Any other bond to one counts as another species, and so as another step. Whether such a layer would form, or last at a process's temperature, isn't tested here. Each reactant and product is at its lowest found, in a cell of its own with the whole layer. But Ru(C2H5)Cp(CO)2* was sought by landing the free molecule, so a lower form may lie behind a barrier. A path may pass through such a form, and the values still count from the given one.", "the_layer_alone_in_rev-vdW-DF2": {"copies_by_their_bonds": {"C to 1 Ru": 9, "C to 3 Ru": 3}}, "search": "The learned potential PET-MAD began 18 scans and 40 guesses with the bonds half made, tried tops in 64 further arrangements of the spectators, and refined the lowest. DFT tried 2 of its lowest paths, and a lower one may exist. Moves between sites, of the spectators too, are taken to be faster than the step.", "known_errors": ["Against 15 barriers of small molecules on Ru, Rh, Ir and NiAl, derived from measurements (three are those of functionals that match molecular beams, one of them RPBE), the mean absolute error was 0.41 eV (46% of the mean size) in rev-vdW-DF2, 0.50 (55%) in r²SCAN+rVV10, 0.35 (39%) in optB88-vdW and 0.16 (18%) in RPBE. On average rev-vdW-DF2 put the 7 from the gas 0.56 eV (77%) too low, the 5 splittings on the surface 0.29 eV (31%) too low and the 3 recombinations 0.28 eV (22%) too high. In rev-vdW-DF2, 29 differences between them of over 0.2 eV (0.87 on average) were 58% off, and 86% had the right sign. So rev-vdW-DF2 missed our pass mark (0.2 eV and 25%, with differences under 50% off and 85% right in sign). RPBE met it. Trends between faces are barely tested. No measured case had a halogen, a precursor or a large ligand, or was on Mo or a silicide.", "In all 26 whole reactions that were checked against tabulated enthalpies (of metal halides, carbonyls and RuO₄), all four methods put the way from the gaseous precursor to the film too far uphill, by a mean 1.6 to 1.9 eV a molecule (47% to 57% of the mean size). Their spread doesn't show this error, and how it's shared among the steps is unknown.", "That check is of clean faces. Among spectators only two values were checked, water's binding among O on Ru and CO's barrier to burning among O on Rh (with 0.44 of a layer, against the measured 0.5), and the mean absolute error was 0.18 eV (20% of the mean size) in rev-vdW-DF2, 0.33 (37%) in r²SCAN+rVV10, 0.18 (21%) in optB88-vdW and 0.27 (30%) in RPBE. These are too few for a pass.", "A lower arrangement may exist. A fragment that is no step's reactant has seldom had such a start.", "Of 161 random states and tops on covered faces, a search twice as long from another seed found one lower by over 0.1 eV for 29 (18%), by 1.12 eV at most, and only a higher one for 25. It found one for 1 of the 2 that had none.", "In 14 random cases with no spin in the narrower cells, VASP's r²SCAN+rVV10 gave the saddles' heights over their two ends within 0.008 eV of this program's on average (1.0% of their mean size), and 0.04 eV at worst."], "outcome": "The top is a saddle that was converged on DFT's forces, with a negative curvature along its mode. DFT relaxations from its two sides gave the structures before and after it. Those could stop at 0.05 eV/Å, so either may be a shelf and no true minimum.", "top_above_the_reactants_eV": {"covered": {"rev-vdW-DF2": 0.27, "r²SCAN+rVV10": 0.32, "optB88-vdW": 0.37, "RPBE": 0.38, "range": "0.11 eV, 33% of their mean size (0.10 eV without RPBE)"}, "clean": {"rev-vdW-DF2": 0.13, "r²SCAN+rVV10": 0.14, "optB88-vdW": 0.05, "RPBE": 0.06}}, "top_above_the_free_molecule_eV": {"covered": {"rev-vdW-DF2": -2.23, "r²SCAN+rVV10": -2.61, "optB88-vdW": -1.92, "RPBE": 1.93, "range": "4.54 eV, 209% of their mean size (0.69 eV without RPBE)", "signs": "differ, but only by RPBE's"}, "clean": {"rev-vdW-DF2": -2.68, "r²SCAN+rVV10": -3.17, "optB88-vdW": -2.59, "RPBE": -0.29}}, "rise_of_the_top_from_the_clean_face_eV": {"rev-vdW-DF2": 0.45, "r²SCAN+rVV10": 0.56, "optB88-vdW": 0.67, "RPBE": 2.22, "range": "1.77 eV, 182% of their mean size (0.22 eV without RPBE)", "signs": "agree"}, "entrance": "PET-MAD pressed the molecule through the layer onto the slab and lifted it off in several ways, and DFT relaxed only the highest point of the lowest one or two, with the height of its centre held and springs that keep its bonds from stretching far, which can raise it. A point whose layer then moved by over 0.8 Å is passed over, so the easiest way in may be lower. It lay 4.8 Å from the slab, and at -0.03 eV against the free molecule in rev-vdW-DF2. So no clear barrier over the gas was seen, but the potential may hide one further in. The layer moved by up to 0.5 Å in that relaxation, so a point further in may lie higher.", "rates": {"about": "By transition-state theory, at kT/h over the highest in free energy of the top and the two sides, with no tunnelling, diffusion or count of equivalent paths. Where two fragments meet, a constant is per site, and is to be multiplied by both coverages. The adsorbate's atoms vibrate harmonically on a rigid slab, with imaginary modes and those under 50 cm⁻¹ raised to that, which understates the entropy of what is loosely bound. They leave out the layer's own vibrations and the entropy of its arrangements. The products apart have no energy here, so no rise to them is counted.", "°C": [200, 300, 400], "forward": {"rev-vdW-DF2_zero_point_change_to_the_top_eV": -0.02, "rev-vdW-DF2_prefactor_over_the_top_at_300_°C_per_s": "1.1e+13", "log10_rate_constant_per_s": {"rev-vdW-DF2": [10.3, 10.8, 11.2], "r²SCAN+rVV10": [9.8, 10.4, 10.8], "optB88-vdW": [9.2, 9.9, 10.4], "RPBE": [9.2, 9.9, 10.4], "range": [1.1, 0.9, 0.8], "range_without_RPBE": [1.1, 0.9, 0.8]}}, "from_the_gas": {"about": "Of an ideal gas that is trapped at every collision, and then either leaves or takes this step, on 15 sites a nm². It assumes a free way to where the path begins, which may be a ready hole in the layer, so the real chance may be orders of magnitude lower.", "collisions_per_site_and_s_at_10_Pa": [5100.0, 4600.0, 4300.0], "log10_chance_per_collision_if_the_way_in_is_free": {"rev-vdW-DF2": [0.0, 0.0, 0.0], "r²SCAN+rVV10": [0.0, 0.0, 0.0], "optB88-vdW": [0.0, 0.0, 0.0], "RPBE": [-27.8, -24.1, -21.5], "range": [27.8, 24.1, 21.5], "range_without_RPBE": [0.0, 0.0, 0.0]}}}, "in_rev-vdW-DF2": {"apart": {"Ru(C2H5)Cp(CO)2*": "Ru to 2 Ru; C to 2 Ru; O to 1 Ru (×2); C to 3 Ru"}, "along_the_path": {"before": {"eV_against_the_top_on_the_structures_mesh": -0.23, "parting_Ru1–C21_Å": 2.12, "bonded": "Ru to 3 Ru; C to 2 Ru; O to 1 Ru (×2); C to 3 Ru"}, "top": {"eV_against_the_top_on_the_structures_mesh": 0.0, "parting_Ru1–C21_Å": 2.61, "bonded": "Ru to 3 Ru; C to 3 Ru (×2); O to 1 Ru"}, "after": {"eV_against_the_top_on_the_structures_mesh": -0.21, "parting_Ru1–C21_Å": 3.14, "bonded": "Ru to 3 Ru; H to 1 Ru; C to 2 Ru; O to 1 Ru; C to 3 Ru"}}, "at_the_top": {"bonds_to_the_slab_Å": {"Ru1–Ru(s)": [2.7, 2.8, 2.87], "C19–Ru(s)": [2.22, 2.31, 2.44], "O20–Ru(s)": [2.2], "C21–Ru(s)": [2.02, 2.08, 2.26]}, "own_bonds_Å": {"Ru1–C2": 2.24, "C2–C5": 1.51, "Ru1–C9": 2.26, "Ru1–C11": 2.35, "C9–C11": 1.42, "Ru1–C13": 2.32, "C11–C13": 1.42, "Ru1–C15": 2.24, "C13–C15": 1.44, "Ru1–C17": 2.22, "C9–C17": 1.44, "C15–C17": 1.42, "Ru1–C19": 1.93, "C19–O20": 1.23, "C21–O22": 1.23}, "bader_charge_e": -0.4, "bader_charges_e": {"Ru1": 0.62, "C2": -0.13, "C5": 0.03, "C9": -0.07, "C11": -0.07, "C13": -0.09, "C15": -0.08, "C17": -0.08, "C19": 0.5, "O20": -1.06, "C21": 0.47, "O22": -1.06}, "work_function_eV": {"the_layer_alone": 6.45, "with_it": 5.72}, "wavenumbers_cm-1": "74i 64 78 86 99 109 117 124 150 171 190 223 233 253 273 298 304 314 327 339 369 389 417 439 504 554 565 716 798 811 819 844 861 912 919 930 945 993 1000 1007 1049 1057 1112 1135 1215 1243 1339 1348 1359 1404 1410 1411 1437 1445 1506 1516 2923 2951 2982 3010 3035 3077 3142 3155 3165 3176", "to_the_nearest_spectators_Å": ["H16–O(l) 2.23", "H12–O(l) 2.51", "H14–C(l) 2.64"], "structure_Å": "Ru1 0.00 0.00 2.25; C2 1.34 -1.57 3.13; H3 0.64 -2.38 3.39; H4 1.93 -1.88 2.27; C5 2.27 -1.21 4.27; H6 2.90 -0.34 4.05; H7 2.94 -2.06 4.43; H8 1.75 -1.03 5.22; C9 -0.86 -0.26 4.33; H10 -0.72 -1.17 4.90; C11 -1.99 0.02 3.50; H12 -2.83 -0.64 3.32; C13 -1.79 1.31 2.93; H14 -2.51 1.86 2.32; C15 -0.55 1.84 3.41; H16 -0.13 2.82 3.20; C17 0.02 0.87 4.29; H18 0.95 0.99 4.84; C19 1.70 0.68 1.64; O20 2.71 1.26 2.04; C21 -1.03 -2.21 1.32; O22 -1.72 -2.73 2.19; Ru(s) -1.17 -0.74 -0.06; Ru(s) 1.55 -0.76 -0.03; Ru(s) 0.20 1.53 -0.09; Ru(s) 2.92 1.56 -0.12; Ru(s) -2.50 -3.15 -0.11; Ru(s) 0.24 -3.14 -0.05; O(l) 0.23 4.91 2.54; O(l) -5.10 -1.47 2.64; C(l) -5.10 1.59 1.84"}}, "notes": ["In RPBE the reactant lies above the free molecule at this structure, so barriers and rates from that state mean little there."], "run_times": ["a search for a fragment's layers with the learned potential PET-MAD (162 atoms): 6,387 s on 16 vCPUs (Intel Xeon).", "anneals by molecular dynamics, and relaxations with a learned potential, and not DFT (124 atoms): 108 s on one shared H100.", "relaxations with a learned potential, and not DFT (124 atoms): 2 s on one shared H100.", "rev-vdW-DF2 relaxation of a slab in our DFT code, 4 runs (124 atoms): 232 to 694 s each on 16 vCPUs (AMD EPYC).", "rev-vdW-DF2 single point on a slab in our DFT code, with a search for lower electronic states, 3 runs (124 to 146 atoms): 62 to 3,045 s each on 16 vCPUs (AMD EPYC, Intel Xeon).", "a search for a fragment's poses with the learned potential PET-MAD (122 atoms): 853 s on 16 vCPUs (AMD EPYC).", "a search for a step's saddles with the learned potential PET-MAD, 2 runs (122 to 146 atoms): 1,412 to 2,272 s each on 16 vCPUs (AMD EPYC, Intel Xeon).", "a search for a fragment's poses among spectators with the learned potential PET-MAD (146 atoms): 2,066 s on 16 vCPUs (Intel Xeon).", "rev-vdW-DF2 search for a saddle and its ends in our DFT code, with the learned potential PET-MAD choosing the steps (146 atoms): 2,240 s on 16 vCPUs (AMD EPYC).", "r²SCAN+rVV10 single point on a slab in our DFT code, with a search for lower electronic states, 2 runs (124 to 146 atoms): 342 to 1,535 s each on 16 vCPUs (AMD EPYC, Intel Xeon).", "optB88-vdW single point on a slab in our DFT code, with a search for lower electronic states, 2 runs (124 to 146 atoms): 107 to 268 s each on 16 vCPUs (AMD EPYC, Intel Xeon).", "RPBE single point on a slab in our DFT code, with a search for lower electronic states, 2 runs (124 to 146 atoms): 93 to 328 s each on 16 vCPUs (AMD EPYC, Intel Xeon).", "rev-vdW-DF2 force constants of an adsorbate by finite differences in our DFT code, 4 runs (146 atoms): 1,481 to 2,913 s each on 16 vCPUs (AMD EPYC, Intel Xeon)."]}